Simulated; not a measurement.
{"formula": "SrBiO3", "space_group": "R3", "property": "spin–orbit splittings at the band edges", "method": {"name": "r²SCAN with spin–orbit coupling", "program": "dft", "known_error": "In our tests on 11 semiconductors with no atom heavier than tellurium, r²SCAN's split-off energies were typically 5% under the measured ones (in Carrier and Wei, arXiv:cond-mat/0403409), while its gaps are usually too narrow, and its spin splittings have had only one test against measurement (Sakano et al., arXiv:1205.3005)."}, "notes": ["The bands, and so the gap, were made self-consistent with spin–orbit coupling, with no atom moved.", "Coordinates of k are in the reciprocal axes of the conventional cell.", "The remaining notes are on the crystal's structure and ground state.", "The gap in r²SCAN is typically 20 to 30% too narrow, by our tests."], "structure": {"cell": {"a": 6.001, "c": 15.801}, "sites": [["Sr", "3a", 0, 0, 0], ["Sr", "3a", 0, 0, 0.2686], ["Bi", "3a", 0, 0, 0.4842], ["Bi", "3a", 0, 0, 0.7834], ["O", "9b", 0.0628, 0.388, 0.066], ["O", "9b", 0.068, 0.7305, 0.55]], "relaxed_in": "r²SCAN", "starting_structure": "a calculated one from the Alexandria database"}, "values": {"r²SCAN_gap_without_the_coupling_eV": 2.12, "r²SCAN_gap_with_the_coupling_eV": 2.11, "valence_top_at": "near k = (0.33, 0.17, 0.67)", "conduction_bottom_at": "near k = (0.04, 0.48, 1.01)", "valence_spin_splitting_meV": 4, "conduction_spin_splitting_meV": 6, "conduction_spin_splitting_coefficient_α_eV_Å": 0.07}, "ground_state": {"method": "r²SCAN", "program": "dft", "energy_above_hull_meV_per_atom": 39, "magnetic_order": "none"}, "notes_on_the_results": {"notes": ["Without the coupling, neither edge is a threefold level that lies clear of the other bands, so no split-off energy is given.", "Spins at the valence edge: the band's two branches lie 4.1 meV apart. The edge is a valley away from the k-points at which time reversal makes them meet, so it has no linear coefficient.", "Spins at the conduction edge: the band's two branches lie 5.6 meV apart. The edge lies 0.039 Å⁻¹ from the zone-boundary point k = (0, 0.5, 1), where time reversal makes them meet, and 1.1 meV lower than the band there. Near that point they part by 2αk, with a linear coefficient α of 0.07 eV Å roughly along [1 0 0] and next to nothing across it. The spins keep mostly to one axis, roughly along [3 3 −1]. Their component along it makes up 97% of their squared length, with each direction of k weighted by its splitting squared. By the same measure, Rashba's pattern makes up 37%. The points that are equivalent to it, or nearly, have other axes, and over them all the share is 34%.", "The remaining notes are on the crystal's structure and ground state.", "The crystal lies 39 meV per atom above another structure of this formula, a measured one (COD 1008815) in space group P2_1/c."]}, "run_times": {"this_property": ["r²SCAN+SOC single point with band energies (10 atoms, 4×4×4 k-mesh, with a search for the band edges over many further k-points): 21 s on 16 vCPUs (AMD EPYC)."]}}